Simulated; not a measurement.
{"formula": "HfO2", "space_group": "P2_1/c", "property": "point defect", "of": {"defect": "Au on Hf's site"}, "method": {"name": "DD-RSH-CAM supercell at one k-point, with the atoms relaxed from where r²SCAN left them after a search in PBEsol, and corrected for its size, with r²SCAN's changes of energy in a larger supercell of 144 atoms", "program": "VASP 6.6.1, with our DFT code for the band gap and the permittivities, and pydefect 0.10.1 for the correction", "known_error": "Only four levels of V to Ni in semiconductors were checked, which were 0.5 eV from measured ones on average and up to 1.2; those tests had no larger supercell, no relaxation in the hybrid and no 4d or 5d guest. This method failed a later check on impurities of many sorts, though it would have passed without the cases in Ge. It missed 6 of 24 measured levels, and we allowed at most a fifth. With each missed one put at a band edge, it was off by 19% of the gap on average, and a guess of mid-gap by 28%. That leaves out 82 more, which it hadn't settled or hadn't been run for. Of the 17 in hosts other than Ge it missed 3, and was off by 14%, against that guess's 25%."}, "notes": ["Charges from +1 to −3 were calculated, in a supercell of 72 atoms whose images lie 9.5 Å apart. There, at one mean-value k-point, away from Γ, VASP relaxed 50 defect structures with PBEsol, and then, with r²SCAN, the best at each charge that the defect held. A relaxation stops, often at its first step in the second functional, once it is predicted to gain under 4 meV more in the first or 8 meV in the second, and that gain is counted. One that runs out of steps may have up to 50 meV left. The size correction (after Kumagai and Oba) uses a static permittivity of 15 to 20 by axis.", "VASP then relaxed the perfect cell and five of the defect's structures in DD-RSH-CAM, on the same lattice. The perfect cell's atoms moved by up to 0.05 Å, which gained 0.12 eV, and the defect's structures were given the same moves beforehand. The valence-band top is the perfect cell's highest level, moved by r²SCAN's step from its k-point to the true top. The gap of 6.87 eV is DD-RSH-CAM's by our DFT code on r²SCAN's structure, plus the 0.10 eV by which relaxing widened it at the cell's k-point. These values leave out spin–orbit coupling, which hardly changes the ground state's gap. DD-RSH-CAM's share of exact exchange falls from 100% at short range to 22% at long range, which is the inverse of the crystal's electronic permittivity, and is half way between at 0.3 Å. Where a band edge is made of d levels whose shell isn't full, DD-RSH-CAM's gap can be far too wide: by 1 to 3 eV in the monoxides from MnO to NiO (Liu et al., 2020, J. Phys.: Condens. Matter 32, 015502). In our tests it is 0.7 eV too wide in TiO₂, whose shell is empty, and in LiCoO₂, whose cobalt has no moment, it is 6.5 eV where HSE06 gives 4.2.", "Where Au has a partly filled d or f shell, its levels are less sure, since its starting structures and spins come from semilocal functionals, and a hybrid too can misplace such a shell.", "Each charge's spin was chosen at a k-point that splits degenerate levels, and in PBEsol unless another came close there, so a higher one may be the true one. Only the nearest neighbours are listed, so longer bonds may be left out.", "Spin–orbit coupling is left out, though it is strong in the 5d shell of Au, so any level or spin that involves that shell is less sure.", "The remaining notes are on the crystal's structure and ground state.", "The gap in r²SCAN is typically 20 to 30% too narrow, by our tests."], "structure": {"cell": {"a": 5.115, "b": 5.181, "c": 5.296, "beta": 99.48}, "sites": [["Hf", "4e", 0.2238, 0.0419, 0.2918], ["O", "4e", 0.0519, 0.7424, 0.5216], ["O", "4e", 0.4302, 0.1667, 0.6556]], "relaxed_in": "r²SCAN", "starting_structure": "a measured one from the Crystallography Open Database"}, "values": {"host_band_gap_eV": 6.87, "stable_charges": [1, -1, -2, -3], "transition_levels": [{"charges": "+1/-1", "above_valence_band_eV": 1.75, "below_conduction_band_eV": 5.12}, {"charges": "-1/-2", "above_valence_band_eV": 3.66, "below_conduction_band_eV": 3.21}, {"charges": "-2/-3", "above_valence_band_eV": 4.37, "below_conduction_band_eV": 2.49}], "capture_of_a_carrier": {"charge_before": -2, "captures": "hole", "zero_phonon_line_eV": 3.66, "relaxation_energy_eV": 1.38, "mean_phonon_energy_meV": 64, "huang_rhys_factor": 21.6, "classical_barrier_to_nonradiative_capture_eV": 0.94, "emission_peak_if_radiative_eV": 2.28, "emission_width_at_300_K_eV": 0.76}}, "ground_state": {"method": "r²SCAN", "program": "our DFT code", "energy_above_hull_meV_per_atom": 0, "magnetic_order": "none"}, "notes_on_the_results": {"notes": ["With r²SCAN, VASP also relaxed the states that are stable or nearly so in a larger supercell, of 144 atoms whose images lie 12.4 Å apart, and corrected them likewise. That changed their energies by +0.04 eV at +1, +0.04 eV at 0, +0.03 eV at −1, −0.01 eV at −2 and −0.01 eV at −3. DD-RSH-CAM wasn't run in that cell, and its energies at those charges are given the same changes.", "As the Fermi level rises through the gap, the defect's charge goes from +1 to −1, then −2, then −3. (+1/−1) lies 1.75 eV above the valence-band top and 5.12 eV below the conduction-band bottom. It takes more than one electron at once (negative U), and there the charge 0 lies 0.16 eV higher. (−1/−2) lies 3.66 eV above the valence-band top and 3.21 eV below the conduction-band bottom. (−2/−3) lies 4.37 eV above the valence-band top and 2.49 eV below the conduction-band bottom.", "Counting from the valence-band top, the study from r²SCAN's energies, in HSE06's gap of 5.7 eV, has (+1/−1) at 1.43 eV; (−1/−2) at 3.26 eV; (−2/−3) at 3.77 eV. That puts (+1/−1) 4.25 eV, (−1/−2) 2.43 eV and (−2/−3) 1.92 eV below HSE06's conduction-band bottom.", "At a charge of −1, it has 4 O at 1.94 to 2.00 Å, where Hf had 7 O at 2.04 to 2.26 Å (of which 3 O are now 2.92 to 3.06 Å away), and lies 0.8 Å off the site. At a charge of −2, with one unpaired electron and 54% of the atoms' spin on one Au, it has 4 O at 2.06 to 2.23 Å, where Hf had 7 O at 2.04 to 2.26 Å (of which 3 O are now 2.84 to 2.97 Å away), and lies 0.7 Å off the site. At a charge of −3, it has 3 O at 2.06 to 2.25 Å, where Hf had 7 O at 2.04 to 2.26 Å (of which 4 O are now 2.61 to 3.22 Å away), and lies 0.9 Å off the site. At a charge of +1, it has 6 O at 1.94 to 2.08 Å, where Hf had 7 O at 2.04 to 2.26 Å (of which 1 O is now 2.88 Å away), and lies 0.3 Å off the site.", "The defect's own relaxation in DD-RSH-CAM gained 0.06 eV at +1, 0.04 eV at 0, 0.04 eV at −1, 0.04 eV at −2 and 0.10 eV at −3.", "At a charge of −2 the defect can capture a hole from the valence-band top, which frees 3.66 eV. The atoms then move, by 2.7 amu^½ Å in mass-weighted distance, and give 1.38 eV to phonons, so the emission peaks at 2.28 eV. Of that relaxation, 0.32 eV is the correction for the cell's size, mostly for the ions' polarisation beyond it. The motion and its forces are only those within the cell. By the forces that set off that motion, the phonons' mean energy is 64 meV, and so the Huang–Rhys factor is 22. That makes the band 0.70 eV wide at half its height in the cold, and 0.76 eV at 300 K. The two states' parabolas cross 0.94 eV up, which is the classical barrier to capture without light. Any error in DD-RSH-CAM's gap passes into these energies. Stiff modes rule the phonons' mean energy, so the Huang–Rhys factor is a lower bound. This isn't the light of a transition within Au's own d or f shells, which wasn't calculated. This hybrid's light wasn't checked against measurement.", "The functionals r²SCAN, HSE06 and DD-RSH-CAM agree that this defect can turn positive (a donor level) or negative (an acceptor level), and that it is stable at a charge of +1, −1, −2 and −3. A level counts here however deep it is, and needn't dope the crystal. Of the levels that can be compared, (−1/−2) differs most: r²SCAN, HSE06 and DD-RSH-CAM put it 57%, 57% and 53% of the way up their gaps, and differ by 4% of the gap. These results aren't independent: each hybrid starts from r²SCAN's structures and spins and tries no other charge, and r²SCAN takes HSE06's band edges.", "Across a series of dopants on Hf's site in this crystal, r²SCAN and HSE06 agree on the trend of the levels that both give as values. Among 7 dopants, 18 pairs of those levels have the same charges and lie at least 5% of the gap apart in some functional, and both put 18 of these pairs in the same order. That leaves out any level that one of them doesn't settle, on which they may agree less. On whether a dopant can turn positive, negative, both or neither anywhere in the gap, they agree for 7 of the 7 whose stable charges both give. DD-RSH-CAM has too few of those levels to be compared."]}, "run_times": {"this_property": ["Our DFT code, r²SCAN DFPT permittivity and Born charges with their ground state (12 atoms, 72 k-points, further k-points of its own for the field's response): 16 s on 4 vCPUs (AMD EPYC 9R45).", "Our DFT code, RPA@r²SCAN dielectric matrix at one q-point with its ground state (12 atoms, 4 k-points, 1,243 empty bands, 150 eV screening cutoff): 13 s on 16 vCPUs (AMD EPYC).", "Our DFT code, DD-RSH-CAM single point (12 atoms, 40 k-points): 39 s on 16 vCPUs (AMD EPYC).", "Our DFT code, DD-RSH-CAM's screened stand-in single point with band energies (12 atoms, 40 k-points, bands at 5 k-points): 72 s on 16 vCPUs (AMD EPYC).", "Our DFT code, r²SCAN single point (12 atoms, 72 k-points): 15 s on 4 vCPUs (Intel Xeon).", "Our DFT code, HSE06 single point with band energies (12 atoms, 40 k-points, bands at 5 k-points): 63 s on 16 vCPUs (Intel Xeon).", "Our DFT code, r²SCAN single point with band energies (12 atoms, 126 k-points, bands at 4 k-points): 15 s on 4 vCPUs (Intel Xeon).", "Our DFT code, r²SCAN DFPT Γ-point phonons, permittivity and Born charges with their ground state (12 atoms, 72 k-points, further k-points of its own for the field's response): 29 s on 16 vCPUs (Intel Xeon).", "pydefect, finite-size charge corrections, 60 runs: 2 to 4 s each on 4 vCPUs, summing to 2.1 min.", "Its runs, timed or not, include those on the perfect crystal, and the semilocal search for the defect's structures."]}}